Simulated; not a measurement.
{"formula": "V2.25Cr0.75S4", "space_group": "C2/m", "property": "random alloy", "of": {"alloy": "(V1-xCrx)3S4", "x": 0.25}, "method": {"name": "r²SCAN on a special quasirandom cell of 56 atoms, at 0 K and without the entropy of mixing; the gap is HSE06's without spin–orbit coupling, from that cell's highest filled level to its lowest empty one", "program": "The DFT code, and icet 4.0 for the arrangement", "known_error": "In our tests on 44 magnetic insulators of 3d metals, HSE06 missed the measured gap, mostly an edge of absorption, by 0.7 eV on average, and was usually too wide."}, "notes": ["Those differ slightly, which adds to the error of any difference between the runs, and can by itself fail a check.", "The gap is that of one small arrangement, whose outermost levels may lie on a few atoms, so it can differ in a larger cell.", "Without a U, r²SCAN's gap in a compound with moments on an open d shell can be several times too narrow, or missing.", "HSE06 can hold up the moments of an open d shell, and open a false gap in a compound that is really a metal, or make a real gap far too wide.", "r²SCAN can choose the wrong magnetic order for an end member, or give one to a crystal that really has none.", "The distances are means over each shared site's 6 nearest atoms.", "Cr is spread evenly over 2 kinds of site, though real atoms may prefer one.", "The formation energy is relative to bcc V, antiferromagnetic bcc Cr and orthorhombic S₈.", "Our list of phases has no other structure of this formula, so none was compared."], "structure": {"cell": {"a": 12.735, "b": 3.407, "c": 6.038, "beta": 116.76}, "sites": [[{"V": 0.75, "Cr": 0.25}, "2a", 0, 0, 0], [{"V": 0.75, "Cr": 0.25}, "4i", 0.2616, 0, 0.2871], ["S", "4i", 0.1196, 0, 0.4446], ["S", "4i", 0.3659, 0, 0.0247]], "relaxed_in": "r²SCAN", "starting_structure": "one between the relaxed V3S4 and Cr3S4, both begun in the structure of V3S4, which is a measured one from the Crystallography Open Database"}, "values": {"band_gap_eV": 0.8, "mixing_energy_meV_per_atom": 6.1, "interaction_parameter_eV_per_shared_site": 0.076, "formation_energy_eV_per_atom": -1.226, "net_spin_moment_μB_per_atom": null, "mean_sizes_of_spin_moments_in_atomic_spheres_μB": {"V": 1.8, "Cr": 2.69}, "density_g_per_cm3": 4.0, "volume_Å3_per_atom": 16.71, "volume_above_vegards_law_percent": 0.4, "mean_nearest_neighbour_distances_Å": {"V–S": 2.45, "Cr–S": 2.42}}, "ground_state": {"method": "r²SCAN", "program": "dft", "energy_above_hull_meV_per_atom": 22}, "notes_on_the_results": {"notes": ["Among measured and predicted phases the hull is of V3S4 (C2/m) and Cr2VS4 (C2/m), and lies 16 meV per atom below the end members in this structure, from which the mixing energy is taken.", "The cell's spins were started in the antiferromagnetic order that was found for V3S4. No other start was tried, so a lower state may exist, and a real alloy's spins may be disordered. The mixing energy is taken from each end member's own lowest state, which for Cr3S4 is antiferromagnetic.", "The cell's net moment of 0.04 μB per atom doesn't count as a value, since it depends on how this one arrangement shares the atoms between the two directions of spin.", "The structure is the supercell's average, in V3S4's symmetry, and the atoms lie up to 0.12 Å from its sites. A learned potential took the relaxation's first steps, and DFT finished it."]}, "run_times": {"this_property": ["r²SCAN single point, 22 runs: from 7 s (7 atoms, 432 k-points, light settings) to 2.2 min (7 atoms, 768 k-points, spin-polarised) on 4 vCPUs, summing to 11 min.", "r²SCAN single point, 36 runs (spin-polarised): from 4 s (7 atoms, 450 k-points, light settings) to 5.1 min (56 atoms, 112 k-points) on 16 vCPUs, summing to 12 min.", "r²SCAN single point (14 atoms, 192 k-points, spin-polarised, light settings): 3 s on one H100 GPU.", "r²SCAN relaxation, 11 runs (spin-polarised): from 7 s (7 atoms, 384 k-points, 2 steps) to 7.2 min (56 atoms, 48 k-points, 7 steps) on 16 vCPUs, summing to 10 min.", "r²SCAN relaxation (7 atoms, 384 k-points, spin-polarised, 6 steps): 43 s on 4 vCPUs (Intel Xeon 6975P-C).", "r²SCAN single point with band energies, 7 runs (spin-polarised): from 15 s (14 atoms, 432 k-points, bands at 37 k-points) to 8.4 min (56 atoms, 112 k-points, bands at 120 k-points) on 16 vCPUs, summing to 25 min.", "r²SCAN single point with band energies (14 atoms, 432 k-points, bands at 30 k-points, spin-polarised): 1.9 min on 4 vCPUs (Intel Xeon Platinum 8488C).", "The learned potential PET-OMat, first guess at the structure, which DFT may not use (7 atoms): 8 s on 4 vCPUs (Intel Xeon).", "The learned potential PET-OMat, relaxations of the shaken end members, with the choice of their supercell (56 atoms): 19 s on 4 vCPUs (Intel Xeon).", "icet and the learned potential PET-OMat, search for a special quasirandom structure, and its relaxation to start DFT from (56 atoms): 28 s on 4 vCPUs (Intel Xeon).", "HSE06 single point with band energies, 4 runs (56 atoms, 4 k-points, spin-polarised): from 3.4 min (bands at 5 k-points) to 11 min (bands at 15 k-points) on 32 vCPUs (AMD EPYC), summing to 32 min.", "PBEsol+U single point, 2 runs (56 atoms, 4 k-points, spin-polarised): 47 s to 2.1 min each on 4 vCPUs (AMD EPYC).", "PBEsol+U search for the lowest filling of the orbitals (56 atoms, 4 k-points, spin-polarised, light settings): 6.1 min on 16 vCPUs (Intel Xeon).", "HSE06 single point with band energies (56 atoms, 4 k-points, bands at 5 k-points, spin-polarised): 40 min on 32 vCPUs (AMD EPYC).", "Together these used 54 vCPU-hours and 3 s of an H100.", "Its runs, timed or not, include those on its pure end members."]}}